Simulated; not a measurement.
{"formula": "KSeO3F", "space_group": "P-3m1", "property": "electric field gradients and quadrupole couplings", "method": {"name": "r²SCAN", "program": "dft", "known_error": "In our tests on 74 crystals, 83 quadrupole couplings of various elements lay typically 10% from the measured ones, and within 25% four times in five, though small ones can be far off."}, "notes": ["The gradients are for atoms at rest. Vzz is the tensor's principal value of largest size. A coupling is the size of eQVzz/h, for the isotope's tabulated quadrupole moment Q (Stone, IAEA, INDC(NDS)-0833, 2021). A site's number counts its element's sites in the structure's order.", "The remaining notes are on the crystal's structure and ground state.", "The gap in r²SCAN is typically 20 to 30% too narrow, by our tests."], "caution": "The crystal's structure or ground state is in some doubt; see the notes after the results.", "values": {"sites": {"K1": {"Vzz_1e21_V_per_m2": -1.82, "asymmetry": 0.0, "Vzz_axis": "along c", "isotope": "39K", "quadrupole_coupling_size_MHz": 2.65, "highest_NQR_line_MHz": 1.33}, "K2": {"Vzz_1e21_V_per_m2": -1.22, "asymmetry": 0.0, "Vzz_axis": "along c", "isotope": "39K", "quadrupole_coupling_size_MHz": 1.77, "highest_NQR_line_MHz": 0.886}, "Se": {"Vzz_1e21_V_per_m2": 20.2, "asymmetry": 0.0}, "O": {"Vzz_1e21_V_per_m2": 18.1, "asymmetry": 0.23, "isotope": "17O", "quadrupole_coupling_size_MHz": 11.2, "highest_NQR_line_MHz": 3.32}, "F": {"Vzz_1e21_V_per_m2": 21.3, "asymmetry": 0.0}}}, "structure": {"cell": {"a": 6.037, "c": 7.876}, "sites": [["K", "1a", 0, 0, 0], ["K", "1b", 0, 0, 0.5], ["Se", "2d", "1/3", "2/3", 0.2148], ["O", "6i", 0.1826, 0.8174, 0.2567], ["F", "2d", "1/3", "2/3", 0.991]], "relaxed_in": "r²SCAN", "starting_structure": "a calculated one, made by putting other elements into a structure from the Materials Project or the Crystallography Open Database and relaxing it with the learned potential PET-OMat"}, "ground_state": {"method": "r²SCAN", "program": "dft", "energy_above_hull_meV_per_atom": 22, "magnetic_order": "none"}, "notes_on_the_results": {"notes": ["The remaining notes are on the crystal's structure and ground state.", "The crystal lies 22 meV per atom above another structure of this formula, one built by analogy with a form of KSO₃F, in space group Pnma."]}, "run_times": {"this_property": ["r²SCAN single point with electric field gradients (12 atoms, 144 k-points): 23 s on 4 vCPUs (Intel Xeon)."]}}